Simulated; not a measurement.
{"formula": "KCa2NpO6", "space_group": "R3", "property": "Bader charges", "method": {"name": "r²SCAN, with Bader's analysis of the density", "program": "our DFT code", "known_error": "In our tests on over 100 crystals, our DFT code's and VASP's mean charges of an element differed by 0.01 e in the median, and by about 0.3 e at most, in perchlorates, where our DFT code's match a calculation with all the electrons."}, "notes": ["A Bader charge is not an oxidation state: in a salt it's usually smaller, and in an alloy it also counts how the atoms share the space.", "Our own script averages the atoms' charges, and gives any maximum of the density on a bond between two like atoms of a non-metal or metalloid to those atoms.", "The values leave out spin–orbit coupling.", "The remaining notes are on the crystal's structure and ground state.", "Where empty 5f levels set the gap, that in r²SCAN can be far narrower than a hybrid functional's, and we haven't tested it against measurement.", "With spin–orbit coupling a gap in r²SCAN is usually too narrow, so it needn't be nearer the real one than the gap without."], "values": {"mean_charges_e": {"K": 0.85, "Ca": 1.61, "Np": 2.88, "O": -1.16}, "mean_basin_volumes_Å3": {"K": 18.7, "Ca": 12.5, "Np": 13.6, "O": 16.8}}, "structure": {"cell": {"a": 5.909, "c": 15.713}, "sites": [["K", "3a", 0, 0, 0], ["Ca", "3a", 0, 0, 0.2128], ["Ca", "3a", 0, 0, 0.7326], ["Np", "3a", 0, 0, 0.5274], ["O", "9b", 0.0389, 0.3637, 0.1289], ["O", "9b", 0.095, 0.7088, 0.2749]], "relaxed_in": "r²SCAN", "starting_structure": "a calculated one from the Alexandria database"}, "ground_state": {"method": "r²SCAN", "program": "our DFT code", "energy_above_hull_meV_per_atom": 72, "magnetic_order": "none"}, "run_times": {"this_property": ["Our DFT code, r²SCAN single point with Bader charges (10 atoms, 320 k-points): 36 s on 4 vCPUs (Intel Xeon)."]}}